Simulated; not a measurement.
{"formula": "Cr2Ru2N", "space_group": "R-3m", "property": "relaxed structure and formation energy", "method": {"name": "r²SCAN", "program": "dft", "known_error": "On magnetic metals in our tests, it missed measured formation enthalpies by 0.08 eV per atom and volumes by 2% on average. Its competing phases and elements may have used any of our builds. Put on one zero, their energies agreed within 0.13 meV per atom in nine of ten, but about one magnetic run in fifty ended in another state."}, "notes": ["A learned potential took the relaxation's first steps, and DFT finished it. No distortion of lower symmetry was looked for, except any that an order of spins or orbitals brings, so the crystal may be unstable against one.", "The hull is built from a list of measured and predicted phases of these elements, in the same method. Most of those were relaxed by a learned potential and then loosely by DFT, which in a few left the potential's cell as it was.", "In our tests the cohesive energies of 22 transition metals missed by 0.4 eV per atom on average, and a compound carries its elements' errors in proportion.", "The states at the Fermi level are averaged over about 0.1 eV.", "Our list of phases has no other structure of this formula, so none was compared.", "r²SCAN can give a metal moments that are too large, or that the real one lacks, and can choose the wrong order.", "r²SCAN puts the magnetic metals Cr, Fe and Co too low in energy beside many of their compounds, so this crystal's energy above the hull may be too high."], "caution": "Some of these results are doubtful; see the notes after them.", "values": {"formation_energy_eV_per_atom": -0.175, "energy_above_hull_meV_per_atom": 170, "cohesive_energy_eV_per_atom": 5.05, "band_gap_eV": 0.0, "states_at_fermi_level_per_eV_per_atom": 0.59, "unenhanced_sommerfeld_coefficient_mJ_per_K2_per_mol_of_atoms": 1.39, "density_g_per_cm3": 9.45, "volume_Å3_per_atom": 11.25, "magnetic_order": "antiferromagnetic", "kind_of_order_is_decided_in_this_method": true, "net_moment_μB_per_formula_unit": 0.0, "dimensions_of_bonding": 3, "is_polar": false, "nearest_neighbours_Å": {"Cr–N": 1.99, "Cr–Ru": 2.59}, "neighbours": {"Cr": "3 N at 1.99 Å, 3 Ru at 2.59 Å and 9 Cr (6 at 2.71 and 3 at 2.91 Å)", "Ru": "3 Cr at 2.59 Å and 9 Ru (6 at 2.71 and 3 at 2.75 Å) [cuboctahedron]", "N": "6 Cr at 1.99 Å [NCr₆ octahedron, angles 86 to 94°]"}, "lowest_mixture_of_other_formulas": [{"formula": "CrN", "space_group": "Fm-3m", "share_of_atoms": 0.4, "formation_energy_eV_per_atom": -0.862, "structure_is_from": "the Materials Project"}, {"formula": "Ru", "share_of_atoms": 0.4}, {"formula": "Cr", "share_of_atoms": 0.2}], "energy_above_that_mixture_meV_per_atom": 170}, "structure": {"cell": {"a": 2.713, "c": 26.473}, "sites": [["Cr", "6c", 0, 0, 0.3796], ["Ru", "6c", 0, 0, 0.124], ["N", "3a", 0, 0, 0]], "relaxed_in": "r²SCAN", "before_relaxation": {"source": "a calculated one, made by putting other elements into a structure from the Materials Project or the Crystallography Open Database and relaxing it with the learned potential PET-OMat", "space_group": "R-3m", "cell": {"a": 2.703, "c": 26.401}, "sites": [["Cr", "6c", 0, 0, 0.3792], ["Ru", "6c", 0, 0, 0.1227], ["N", "3a", 0, 0, 0]]}}, "notes_on_the_results": {"notes": ["Through its 3 N, Cr shares edges with 3 Cr, and corners with 9 Cr (Cr–N–Cr 86 to 180°). That count leaves out Ru.", "The formation energy is relative to antiferromagnetic bcc Cr, hcp Ru and N₂ molecules.", "In its magnetic order, a distortion strains the crystal by up to 0.2% and shifts atoms by up to 0.02 Å, which is averaged out in the structure that is given."]}, "run_times": {"relaxation_and_ground_state": ["r²SCAN single point, 11 runs: from 6 s (5 atoms, 968 k-points, light settings) to 23 s (10 atoms, 512 k-points, spin-polarised, light settings) on 4 vCPUs (AMD EPYC), summing to 2.4 min.", "r²SCAN single point, 15 runs: from 11 s (10 atoms, 512 k-points, spin-polarised, light settings) to 50 s (20 atoms, 600 k-points, spin-polarised) on 16 vCPUs (AMD EPYC), summing to 5.3 min.", "r²SCAN relaxation (5 atoms, 784 k-points, 7 steps): 13 s on 4 vCPUs (AMD EPYC).", "r²SCAN relaxation, 12 runs: from 5 s (5 atoms, 1,682 k-points, 5 steps) to 96 s (20 atoms, 600 k-points, spin-polarised, 5 steps) on 16 vCPUs (AMD EPYC), summing to 6.0 min.", "r²SCAN single point (5 atoms, 784 k-points, spin-polarised, light settings): 23 s on 4 vCPUs (AMD EPYC).", "r²SCAN single point with band energies (20 atoms, 600 k-points, bands at 257 k-points, spin-polarised): 78 s on 16 vCPUs (AMD EPYC).", "Together these used 3.6 vCPU-hours."]}}